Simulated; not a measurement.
{"material": "amorphous Ge₂₄As₁₀Te₅₈Se₈", "nominal_atomic_percent": {"As": 10.0, "Ge": 24.0, "Se": 8.0, "Te": 58.0}, "how_its_cells_were_made": "A learned potential (a NEP) cooled 6 melts of about 100 atoms (starting temperature 1200 K) at 0.7 K/ps, under 0.3 GPa, and another, PET-MAD, annealed them. VASP, in r²SCAN+rVV10 without spin, then relaxed each glass's atoms and volume at 0 K. The melts were cooled under a load, which was chosen to bring six trial glasses near their measured densities. So fast a quench leaves more disorder than a real glass has, and the composition may really crystallise or unmix.", "cell": "Number 5 of 6. One cell's values scatter about the glass's.", "atoms_in_the_cell": {"As": 10, "Ge": 24, "Se": 8, "Te": 58}, "structure": {"method": "A learned potential's quench, last relaxed in r²SCAN+rVV10 by our DFT code.", "cubic_cell_side_angstrom": 14.903, "positions_angstrom": {"As": [[13.5, 14.52, 9.3], [14.76, 12.45, 10.02], [4.5, 3.81, 10.8], [10.57, 14.31, 13.03], [10.63, 4.23, 5.99], [1.11, 6.71, 4.41], [8.33, 3.63, 2.89], [13.02, 14.32, 13.45], [6.83, 4.39, 11.36], [12.71, 4.17, 9.1]], "Ge": [[6.33, 11.98, 0.83], [3.68, 11.53, 9.95], [14.11, 12.74, 1.79], [4.86, 9.15, 12.72], [4.33, 2.5, 12.82], [4.35, 4.07, 4.55], [5.93, 5.61, 5.69], [4.09, 3.19, 1.52], [7.71, 13.19, 7.33], [0.26, 6.37, 12.9], [8.76, 4.78, 0.77], [2.87, 12.76, 1.41], [8.27, 7.26, 0.38], [6.6, 5.94, 9.39], [0.66, 12.74, 4.67], [3.32, 5.85, 11.44], [10.43, 1.1, 14.87], [12.04, 6.26, 6.29], [5.25, 9.87, 0.22], [13.58, 6.22, 4.39], [12.37, 7.64, 2.64], [7.69, 10.82, 9.95], [10.57, 8.08, 10.33], [9.81, 12.7, 1.57]], "Se": [[3.49, 5.2, 2.62], [3.13, 10.35, 1.33], [6.47, 4.33, 7.63], [13.83, 14.2, 3.61], [0.87, 13.39, 0.18], [8.39, 12.34, 14.58], [5.41, 3.75, 14.54], [12.99, 6.48, 8.46]], "Te": [[14.07, 5.26, 0.12], [8.35, 1.78, 5.58], [13.61, 1.2, 11.4], [8.06, 5.88, 4.19], [9.05, 10.92, 3.35], [9.61, 0.28, 2.33], [4.39, 7.42, 9.66], [11.94, 11.48, 11.13], [0.92, 9.18, 10.63], [2.16, 1.53, 1.1], [10.74, 1.33, 11.18], [6.62, 12.23, 3.42], [12.05, 12.02, 0.3], [1.5, 8.98, 5.74], [12.47, 4.62, 11.69], [6.22, 8.01, 1.82], [1.96, 5.75, 6.72], [10.57, 8.39, 5.98], [10.16, 3.99, 8.56], [0.74, 12.1, 7.49], [8.76, 13.3, 9.71], [10.9, 4.3, 2.21], [10.64, 8.37, 0.65], [7.46, 2.01, 10.26], [4.79, 13.99, 0.18], [4.01, 13.52, 8.15], [3.0, 13.68, 3.82], [6.24, 0.42, 6.84], [2.73, 6.99, 13.76], [7.4, 7.72, 12.84], [9.06, 3.05, 13.75], [2.57, 0.71, 9.45], [6.07, 11.17, 7.49], [2.01, 13.14, 11.49], [5.48, 2.0, 3.39], [10.26, 0.68, 7.26], [10.11, 6.01, 11.98], [13.67, 8.41, 12.13], [8.38, 7.73, 8.73], [9.83, 13.2, 5.74], [11.81, 10.1, 8.58], [2.03, 10.46, 12.8], [1.8, 2.41, 13.42], [5.85, 0.47, 12.03], [14.63, 7.77, 1.23], [0.94, 4.96, 10.79], [5.83, 8.18, 6.27], [13.0, 1.45, 0.25], [12.86, 12.24, 6.96], [12.55, 9.72, 4.33], [2.55, 3.14, 6.13], [0.3, 1.09, 7.9], [0.22, 10.68, 2.97], [12.51, 2.35, 5.56], [9.66, 9.99, 12.04], [14.17, 3.8, 3.75], [3.99, 9.23, 4.51], [5.76, 11.57, 11.73]]}}, "density": {"method": "The volume that VASP's r²SCAN+rVV10 gave after the learned potential's quench.", "known_error": "It was about 4% under the measured density in 32 chalcogenide glasses and films.", "g_per_cm3": 5.28}, "thermal_conductivity": {"method": "Calculated by the harmonic theory of Allen and Feldman, in r²SCAN+rVV10 without spin, by our plane-wave PAW DFT code. That relaxed the cell's atoms again at its volume, to 0.003 eV/Å, and found its force constants by perturbation theory, at 300 eV and Γ. They were interpolated to 4×4×4 wavevectors. The long-ranged forces of the Born charges are left out in this cell, where the filled and empty levels at that k-point, which may be a defect's, lie within 0.5 eV, and the levels there are smeared by 0.05 eV. A mode's diffusivity sums its couplings to the others by the heat flux, and we gave that sum's delta function a Gaussian's standard deviation of 0.3 meV, which is four spacings of the lower half of the modes. The modes have Bose–Einstein statistics, and the structure is frozen at every temperature. Anharmonicity, the long free paths of sound waves, any electrons' heat and a film's interfaces are left out.", "known_error": "It usually reads low, and it failed its check on changes. For about 35 chalcogenide glasses and films at room temperature, it gave a median of about 0.75 of the measured value, and 0.6 to 1.15 for eight in ten. Most bulk selenides read about 0.7, as did Ge₂Sb₂Te₅, the best-measured film, while one laboratory's films and two Te-rich glasses mostly read high. It followed the changes among bulk Ge–Ga–Se glasses, but among like tellurides it did worse than assuming none. Other temperatures are unchecked, and many such glasses soften or crystallise below 600 K.", "at_300_k_w_per_m_k": 0.126, "along_x_y_and_z_at_300_k_w_per_m_k": [0.135, 0.118, 0.126], "by_temperature_w_per_m_k": {"100 K": 0.119, "150 K": 0.123, "200 K": 0.125, "250 K": 0.126, "300 K": 0.126, "400 K": 0.127, "500 K": 0.127, "600 K": 0.127}}, "run_times": ["r²SCAN+rVV10 relaxation, perturbation theory and Allen–Feldman sums in our DFT code (100 atoms): 2,665 s on 16 vCPUs (AMD EPYC)."]}